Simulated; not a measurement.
{"material": "amorphous SiO₂/largely crystalline HfO₂ with an oxide layer of 75% Ge and 25% Ti", "family": "dipole layers between amorphous silica and largely crystalline hafnia", "design": {"dopant": "Ge", "codopant": "Ti", "share": 25}, "added_cations_1e14_per_cm2": {"Ge": 5.44, "Ti": 1.81}, "method": "Learned potentials made this structure. NEP89 quenched the two films, and PET-MAD relaxed them, and then, with every mass set to 25 u, melted the middle of the stack at 5000 K, held it at 3200 K for 4.5 ps, cooled it to 1400 K in 9 ps and then to 100 K, and relaxed it. r²SCAN at 500 eV (PAW, Γ point, dipole correction) then relaxed it for up to 12 steps, towards 0.12 eV/Å. Atoms tagged 0 stayed where the potentials put them, and those tagged 2 moved as one body. The undoped stacks' and crystalline oxides' values were calculated beforehand in the DFT code, with the same PAW files. A threshold shift is the vacuum step of a blank, which is the same stack with a layer of HfO₂, less this stack's.", "check_against_measurements": "This method missed its check: for six elements, differences between mean shifts were 0.32 V off, where 0.25 was allowed and predicting no change gives 0.44. That supports a large change's direction, and not its size. The other quantities are unchecked. No measured shift was compared for Ge. Measured with Ti alone, in other stacks: about +0.25 V for 1 nm of its oxide (Maeng et al., Applied Physics Letters 96, 082905, 2010).", "limits": "There is no silicon channel, gate metal or fixed charge, and the layer was put at the interface by hand. The potentials have no explicit long-range electrostatics. PET-MAD's energies favour large dipoles more than r²SCAN's do, so it probably exaggerates differences between layers. The slab's free faces can set its gap. The melt's height is fixed by an assumed volume for each oxide, which the added thickness mostly repeats.", "note": "This is one small glass. Its step scatters from glass to glass by 0.6 to 1.2 V, depending on the layer, so only the mean of many is a prediction. A state's shares are as the DFT code divides it among the atoms, and another division would give other shares.", "zero_of_the_shifts": "The blank only adds HfO₂ to HfO₂, which should shift nothing, yet its vacuum step lies 0.26 ± 0.05 V from that of the stack with no layer, for an unknown cause. So the zero of these shifts is unsure by about that much, and those from the blank were mostly more negative than the measured ones. This layer's mean shift is negative from the blank and positive from the stack with no layer, so the calculation doesn't show which way it moves a threshold.", "threshold_shift_of_all_cells_V": {"mean": -0.03, "standard_error": 0.064, "cells": 124, "mean_from_the_stack_with_no_layer": 0.237}, "r2SCAN": {"vacuum_step_hafnia_less_silica_eV": -1.835, "slab_gap_eV": 2.5, "highest_filled_state_shares": {"O": 0.92, "Si": 0.01, "Hf": 0.0, "Ge": 0.06, "Ti": 0.0}, "lowest_empty_state_shares": {"O": 0.22, "Si": 0.0, "Hf": 0.03, "Ge": 0.01, "Ti": 0.74}, "threshold_shift_V": -0.06, "largest_force_left_eV_per_angstrom": 0.107, "dopants": {"Ge": {"effective_coordination_number": 3.9, "oxygen_bond_angstrom": 1.753, "share_of_its_oxygens_on_Si": 0.35, "share_of_its_oxygens_on_Hf": 0.65}, "Ti": {"effective_coordination_number": 4.14, "oxygen_bond_angstrom": 1.857, "share_of_its_oxygens_on_Si": 0.38, "share_of_its_oxygens_on_Hf": 0.5}}, "Si_O_Si_bridges": 41, "oxygens_on_one_Si": 14, "O_O_bonds": 0}, "structure_from_the_learned_potentials": {"cell_angstrom": [10.5, 10.5, 29.0], "elements": "O O O O Si Si O Si Si Si Si O O Si O O O O Si O O O Si O O O Si Si O Si Si Si Si O O O O Si O O O Si O Si O O O O Si O O O O O O Si Si O Si O O O O O Si O O O O Si O O Hf O O O O O O O O O O O O O O Hf O Hf O Hf O O Hf O O O O O Hf Hf O Hf O O O O O Hf O Hf Hf Hf O Hf O Hf O Hf O O O O O O Hf Hf Hf O Hf O O O Hf Hf Hf O O O O Hf Hf O Ge O O O O O Ti O O Ge O O O O Ge O O O Ge O Ti Ge Ge O", "tags": "111001101011111101001001001001000101011101111011100000110100111010100101112111121122211222112212121121212222222112221212121211122212112121121112111111111111111111111111", "positions_angstrom": [[3.565, 1.922, 11.874], [1.186, 5.999, 13.852], [1.031, 1.417, 12.47], [1.158, 9.436, 7.349], [10.282, 9.322, 8.155], [7.46, 4.807, 11.606], [7.758, 1.637, 16.091], [3.871, 9.848, 6.663], [10.443, 2.067, 13.538], [7.702, 5.45, 6.615], [3.821, 0.196, 9.526], [4.47, 6.91, 11.253], [1.177, 5.211, 11.342], [0.647, 7.535, 13.731], [1.605, 7.44, 9.357], [8.967, 1.555, 13.201], [6.388, 6.367, 6.415], [10.069, 9.638, 16.194], [8.786, 3.986, 9.008], [4.925, 8.612, 6.493], [10.3, 4.494, 9.219], [4.45, 1.598, 8.985], [5.206, 7.167, 7.176], [7.524, 9.337, 10.148], [5.641, 7.363, 8.741], [8.546, 9.056, 5.575], [4.987, 7.582, 12.664], [4.771, 2.083, 7.471], [7.656, 3.997, 5.88], [1.252, 4.388, 9.859], [1.164, 9.407, 5.737], [3.706, 4.853, 8.071], [9.131, 0.048, 5.978], [4.75, 4.983, 9.325], [3.899, 6.18, 7.136], [8.178, 3.79, 10.513], [9.299, 10.493, 7.608], [8.193, 0.167, 12.987], [6.225, 8.53, 12.232], [5.544, 6.544, 13.766], [9.624, 7.906, 7.695], [9.005, 8.957, 10.698], [2.532, 3.863, 13.353], [6.331, 9.75, 11.184], [4.93, 10.026, 10.48], [0.422, 7.996, 5.329], [2.394, 0.374, 10.299], [6.801, 5.958, 10.666], [5.394, 6.327, 10.0], [3.931, 3.467, 7.24], [6.352, 2.299, 7.339], [4.395, 0.877, 6.428], [0.125, 0.099, 5.272], [2.744, 9.601, 5.478], [3.235, 4.468, 18.167], [2.074, 1.644, 11.223], [9.46, 7.758, 6.059], [9.397, 7.377, 10.738], [7.792, 2.586, 6.686], [8.871, 6.288, 5.839], [6.419, 4.21, 12.685], [9.128, 9.64, 12.171], [8.347, 5.609, 12.769], [8.246, 1.367, 5.696], [7.102, 0.234, 15.736], [8.867, 2.793, 7.897], [1.586, 2.873, 10.306], [2.251, 5.004, 8.77], [7.91, 5.144, 8.22], [1.203, 4.681, 12.958], [3.472, 9.816, 8.251], [10.191, 9.579, 9.761], [3.998, 1.116, 16.306], [1.011, 7.853, 18.066], [1.641, 9.565, 23.726], [1.476, 8.561, 14.658], [8.519, 9.408, 19.844], [1.19, 0.648, 17.797], [8.585, 6.091, 19.979], [6.883, 6.067, 23.728], [0.594, 9.657, 19.756], [6.354, 7.948, 18.307], [1.955, 7.815, 21.909], [9.699, 9.57, 23.676], [9.695, 6.074, 23.683], [7.486, 9.595, 16.879], [8.844, 2.565, 20.008], [5.736, 0.817, 23.297], [4.486, 4.324, 21.716], [8.328, 6.07, 22.206], [8.958, 7.438, 17.822], [4.768, 7.778, 19.676], [4.486, 0.817, 21.711], [7.211, 4.319, 21.913], [7.305, 6.129, 18.167], [7.21, 0.818, 21.912], [3.351, 6.09, 20.126], [4.442, 6.077, 23.674], [5.759, 9.59, 20.014], [5.489, 2.434, 17.137], [5.74, 4.319, 23.3], [2.319, 9.448, 18.328], [7.21, 7.819, 21.915], [4.748, 4.376, 19.602], [1.959, 0.817, 21.908], [9.738, 0.819, 21.722], [9.697, 2.568, 23.677], [6.884, 9.569, 23.728], [1.956, 4.321, 21.903], [3.074, 9.566, 22.192], [4.442, 9.57, 23.666], [10.358, 1.032, 19.632], [7.563, 2.479, 17.976], [0.493, 0.817, 23.303], [9.737, 4.321, 21.723], [5.735, 7.818, 23.301], [3.213, 9.325, 20.099], [0.494, 4.318, 23.304], [7.487, 6.535, 15.843], [0.491, 7.816, 23.307], [0.95, 2.748, 19.486], [1.64, 6.064, 23.727], [2.519, 2.526, 16.634], [1.64, 2.571, 23.72], [9.426, 1.454, 17.857], [3.6, 2.596, 20.078], [8.717, 8.144, 15.921], [3.076, 6.068, 22.195], [8.326, 9.569, 22.205], [4.443, 2.569, 23.665], [9.844, 4.44, 19.555], [6.884, 2.568, 23.724], [3.503, 7.656, 18.102], [0.735, 4.633, 17.858], [8.328, 2.568, 22.203], [10.024, 7.866, 19.54], [3.075, 2.57, 22.19], [8.421, 4.342, 18.065], [6.137, 2.917, 19.562], [9.738, 7.816, 21.722], [0.615, 6.116, 19.936], [2.074, 6.204, 18.551], [5.042, 1.116, 19.737], [4.485, 7.817, 21.713], [10.43, 0.749, 16.531], [5.93, 6.03, 19.839], [4.453, 2.761, 14.814], [1.03, 8.021, 12.239], [5.651, 5.017, 17.594], [3.891, 8.579, 13.363], [5.266, 3.918, 16.149], [0.291, 1.704, 15.093], [3.166, 9.681, 16.265], [0.682, 7.32, 10.692], [3.0, 0.74, 14.335], [9.662, 7.562, 14.297], [6.762, 4.111, 15.325], [7.87, 9.987, 14.456], [2.954, 9.415, 14.548], [6.855, 0.748, 18.698], [6.862, 0.485, 12.115], [10.478, 3.666, 13.272], [1.906, 3.268, 18.043], [3.924, 0.479, 18.226], [7.038, 5.498, 14.076], [7.099, 9.503, 18.763], [3.409, 2.352, 13.531], [5.55, 0.206, 15.439]]}, "structure_after_r2SCAN": {"cell_angstrom": [10.5, 10.5, 29.0], "elements": "O O O O Si Si O Si Si Si Si O O Si O O O O Si O O O Si O O O Si Si O Si Si Si Si O O O O Si O O O Si O Si O O O O Si O O O O O O Si Si O Si O O O O O Si O O O O Si O O Hf O O O O O O O O O O O O O O Hf O Hf O Hf O O Hf O O O O O Hf Hf O Hf O O O O O Hf O Hf Hf Hf O Hf O Hf O Hf O O O O O O Hf Hf Hf O Hf O O O Hf Hf Hf O O O O Hf Hf O Ge O O O O O Ti O O Ge O O O O Ge O O O Ge O Ti Ge Ge O", "tags": "111001101011111101001001001001000101011101111011100000110100111010100101112111121122211222112212121121212222222112221212121211122212112121121112111111111111111111111111", "positions_angstrom": [[3.736, 2.057, 11.793], [1.353, 6.067, 13.79], [1.21, 1.464, 12.441], [1.158, 9.436, 7.349], [10.282, 9.322, 8.155], [7.512, 4.832, 11.571], [8.038, 1.782, 15.941], [3.871, 9.848, 6.663], [10.604, 2.162, 13.433], [7.702, 5.45, 6.615], [3.914, 0.16, 9.521], [4.556, 6.918, 11.277], [1.301, 5.267, 11.277], [0.899, 7.628, 13.633], [1.808, 7.505, 9.268], [9.148, 1.605, 13.068], [6.388, 6.367, 6.415], [10.316, 9.84, 15.956], [8.786, 3.986, 9.008], [4.925, 8.612, 6.493], [10.305, 4.459, 9.261], [4.45, 1.598, 8.985], [5.206, 7.167, 7.176], [7.69, 9.226, 10.095], [5.641, 7.363, 8.741], [8.546, 9.056, 5.575], [5.144, 7.618, 12.645], [4.771, 2.083, 7.471], [7.656, 3.997, 5.88], [1.276, 4.363, 9.845], [1.164, 9.407, 5.737], [3.706, 4.853, 8.071], [9.131, 0.048, 5.978], [4.75, 4.988, 9.33], [3.899, 6.18, 7.136], [8.169, 3.763, 10.501], [9.299, 10.493, 7.608], [8.382, 0.214, 12.856], [6.404, 8.51, 12.171], [5.69, 6.608, 13.789], [9.624, 7.906, 7.695], [9.167, 8.891, 10.682], [2.66, 3.942, 13.296], [6.5, 9.71, 11.096], [5.097, 9.993, 10.392], [0.422, 7.996, 5.329], [2.544, 0.346, 10.376], [6.85, 5.966, 10.62], [5.421, 6.326, 9.991], [3.931, 3.467, 7.24], [6.352, 2.299, 7.339], [4.395, 0.877, 6.428], [0.125, 0.099, 5.272], [2.744, 9.601, 5.478], [3.674, 4.612, 17.948], [2.242, 1.677, 11.201], [9.46, 7.758, 6.059], [9.638, 7.339, 10.746], [7.792, 2.586, 6.686], [8.871, 6.288, 5.839], [6.506, 4.291, 12.702], [9.304, 9.633, 12.114], [8.468, 5.656, 12.665], [8.246, 1.367, 5.696], [7.372, 0.381, 15.605], [8.867, 2.793, 7.897], [1.674, 2.864, 10.278], [2.251, 5.004, 8.77], [7.91, 5.144, 8.22], [1.338, 4.757, 12.889], [3.472, 9.816, 8.251], [10.312, 9.572, 9.745], [4.276, 1.259, 16.18], [1.434, 8.008, 17.92], [2.132, 9.752, 23.585], [1.755, 8.586, 14.61], [9.019, 9.673, 19.635], [1.449, 0.674, 17.676], [9.059, 6.28, 19.842], [7.375, 6.253, 23.588], [1.064, 9.787, 19.697], [6.84, 8.11, 18.249], [2.447, 8.001, 21.768], [10.19, 9.756, 23.535], [10.186, 6.261, 23.542], [7.773, 9.756, 16.75], [9.276, 2.741, 19.895], [6.227, 1.004, 23.156], [4.977, 4.511, 21.575], [8.819, 6.257, 22.066], [9.379, 7.607, 17.648], [5.225, 7.956, 19.539], [4.977, 1.004, 21.57], [7.703, 4.506, 21.772], [7.746, 6.284, 18.049], [7.702, 1.005, 21.772], [3.806, 6.245, 19.964], [4.933, 6.264, 23.533], [6.219, 9.789, 19.888], [5.745, 2.595, 17.049], [6.231, 4.505, 23.159], [2.726, 9.599, 18.242], [7.701, 8.006, 21.774], [5.19, 4.556, 19.445], [2.45, 1.004, 21.768], [10.229, 1.005, 21.582], [10.189, 2.755, 23.536], [7.376, 9.756, 23.588], [2.448, 4.508, 21.762], [3.565, 9.753, 22.052], [4.934, 9.756, 23.525], [10.707, 1.131, 19.463], [7.915, 2.694, 17.785], [0.984, 1.003, 23.163], [10.228, 4.508, 21.583], [6.227, 8.005, 23.16], [3.699, 9.501, 19.977], [0.985, 4.504, 23.163], [7.783, 6.673, 15.742], [0.982, 8.002, 23.166], [1.354, 2.843, 19.378], [2.131, 6.25, 23.586], [2.752, 2.585, 16.558], [2.132, 2.757, 23.579], [9.768, 1.684, 17.695], [4.023, 2.791, 19.919], [9.005, 8.311, 15.772], [3.568, 6.255, 22.054], [8.817, 9.755, 22.064], [4.934, 2.756, 23.524], [10.281, 4.585, 19.423], [7.376, 2.755, 23.583], [3.944, 7.833, 17.977], [1.155, 4.772, 17.771], [8.819, 2.755, 22.062], [10.474, 8.019, 19.384], [3.566, 2.757, 22.05], [8.851, 4.512, 17.942], [6.562, 3.093, 19.426], [10.23, 8.002, 21.582], [1.078, 6.285, 19.795], [2.51, 6.364, 18.401], [5.45, 1.289, 19.572], [4.976, 8.004, 21.572], [10.729, 0.916, 16.392], [6.385, 6.189, 19.719], [4.653, 2.948, 14.735], [1.328, 8.087, 12.149], [6.092, 5.148, 17.508], [4.11, 8.693, 13.303], [5.522, 4.08, 16.087], [0.506, 1.915, 14.986], [3.439, 9.825, 16.164], [0.925, 7.352, 10.625], [3.245, 0.864, 14.235], [9.896, 7.695, 14.14], [7.035, 4.207, 15.268], [8.074, 10.069, 14.336], [3.17, 9.542, 14.465], [7.258, 0.96, 18.544], [7.045, 0.478, 11.976], [10.596, 3.752, 13.124], [2.317, 3.411, 17.973], [4.287, 0.632, 18.097], [7.251, 5.617, 14.035], [7.533, 9.716, 18.63], [3.619, 2.497, 13.45], [5.822, 0.373, 15.307]]}, "run_times": ["melt and quench of 2 cells with the learned potential PET-MAD, 64 runs (168 atoms): 2,478 to 6,967 s each on 4 vCPUs (AMD EPYC, Intel Xeon).", "r²SCAN relaxation, 127 runs (168 atoms): 91 to 1,007 s each on 16 vCPUs (AMD EPYC, Intel Xeon).", "HSE06 single point, 4 runs (168 atoms): 656 to 1,028 s each on 16 vCPUs (AMD EPYC, Intel Xeon)."]}